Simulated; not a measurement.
{"formula": "Fe3Co5", "space_group": "Fmmm", "property": "magnetocrystalline anisotropy and orbital moments", "method": {"name": "r²SCAN with spin–orbit coupling, in the projected form, by second variation, summed by tetrahedra, without the spins' canting", "program": "dft", "known_error": "On 20 ferromagnetic metals in our tests, given their measured structures and orders, it had the measured easy direction for 16 and the anisotropy constant within a factor of two for 10, but another order can reverse its sign. r²SCAN has no unique form for spins that can tilt. On 60 random magnets with small cells, in the DFT code but with smearing, older PAW data and coarser k-meshes, the spin–orbit part in its multicollinear form, which we trust less, differed from the projected form's by a median of 21%, and had the other sign for 6."}, "notes": ["The anisotropy field is 2K/M, the magnetic hardness is √(K/μ₀M²), and the bound on the energy product is for a coercivity as large as that field.", "The anisotropy is for 0 K, and includes the dipolar energy. We haven't tested the orbital moments against measurements.", "An element's sites are numbered as they come in the structure.", "The remaining notes are on the crystal's structure and ground state.", "r²SCAN puts the magnetic metals Cr, Fe and Co too low in energy beside many of their compounds, so one that has been made can seem unstable, most of all where that element is among its competing phases.", "r²SCAN can give a metal moments that are too large, or that the real one lacks, and can choose the wrong order."], "caution": "The crystal's structure or ground state is in some doubt; see the notes after the results.", "values": {"anisotropy_constant_MJ_per_m3": 0.14, "anisotropy_energy_meV_per_magnetic_atom": 0.0098, "easy_axis": "a", "hard_axis": "c", "direction_is_clear_of_the_k_point_error": true, "anisotropy_field_T": 0.15, "magnetic_hardness_parameter": 0.18, "bound_on_the_energy_product_kJ_per_m3": 260, "spin_magnetisation_T": 2.33, "orbital_moments_μB": {"spins along a": {"Fe1": 0.055, "Fe2": 0.055, "Co1": 0.07, "Co2": 0.071, "Co3": 0.078}, "spins along b": {"Fe1": 0.056, "Fe2": 0.055, "Co1": 0.074, "Co2": 0.069, "Co3": 0.076}}}, "structure": {"cell": {"a": 5.651, "b": 7.989, "c": 8.003}, "sites": [["Fe", "4a", 0, 0, 0], ["Fe", "8d", 0.25, 0, 0.25], ["Co", "4b", 0, 0, 0.5], ["Co", "8c", 0, 0.25, 0.25], ["Co", "8e", 0.25, 0.25, 0]], "relaxed_in": "r²SCAN", "starting_structure": "a calculated one from the Alexandria database"}, "ground_state": {"method": "r²SCAN", "program": "dft", "energy_above_hull_meV_per_atom": 53, "magnetic_order": "ferromagnetic"}, "notes_on_the_results": {"notes": ["Spin–orbit coupling is added to the collinear state by second variation. In r²SCAN the spin moments within atomic spheres are Fe1 2.89, Fe2 2.96, Co1 2.02, Co2 2.03, Co3 2.07 μB. The magnetic atoms are taken to be those of Fe1, Fe2, Co1, Co2 and Co3.", "The easiest direction is a. Spins along b cost 0.0098 meV per magnetic atom more, and along c, the hardest, 0.0167. The barrier between the first two is K = 0.139 MJ/m³, to within about 0.019 from the k-points and how they are summed.", "In meV per magnetic atom, the energy along b less that along a is made of +0.0083 from spin–orbit coupling in second variation with smearing, −0.0006 from removing the smearing and +0.0021 from the dipolar fields between the atoms (without a sample's shape). Half the change in each element's spin–orbit energy is Fe −0.0099, Co +0.0178. That splits what two elements cause together equally between them, and would add up to the first part if second order were exact.", "Orbital moments are means over a site's atoms, projected on orthogonalised (Löwdin) atomic orbitals, in second variation, and positive where parallel to the atom's spin.", "The dipolar part is summed over the spin density of the run without spin–orbit coupling. It leaves out each atom's field on itself, taking an atom to be all the points that lie nearest to it.", "In its projected form, r²SCAN sees the spin density only along the direction that is being tested, so a tilt of the spins away from that direction has no exchange field. Symmetry lets the spins cant when they lie along some of these directions. The projected form leaves out the energy of that canting, which can exceed the whole anisotropy, and reverse its sign.", "The finest k-mesh has 4,096 points. The directions' energies are summed on it by tetrahedra, which have no smearing but converge more slowly with the k-mesh. The density, the spin and orbital moments and the elements' shares have a Gaussian smearing of 0.1 eV. The PAW data and the cutoff, of 561 eV, are the defaults of the DFT code.", "The remaining notes are on the crystal's structure and ground state.", "Another structure of this formula, one from Alexandria in space group Cmmm, lies 39 meV per atom below the crystal."]}, "run_times": {"this_property": ["r²SCAN single point (8 atoms, 8×8×8 k-mesh, spin-polarised): 17 s on 4 vCPUs (Intel Xeon).", "NumPy and SciPy, dipolar sum over the spin density: 2 s on 4 vCPUs (Intel Xeon).", "r²SCAN single point with force-theorem magnetic anisotropy, continued from the converged state (8 atoms, 8×8×8 k-mesh, 16×16×16 k-mesh for the non-self-consistent bands, spin-polarised): 3.6 min on 4 vCPUs (Intel Xeon).", "Together these used 16 vCPU-minutes."]}}